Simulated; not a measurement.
{"material": "ZrRu₂ on CdS(0001)", "family": "metallic compounds on III–V and II–VI semiconductors", "design": {"semiconductor": "CdS", "face": "(0001)", "contact": "ZrRu2"}, "name": "ZrRu₂ on CdS(0001)", "semiconductor": "CdS", "semiconductor_face": "(0001)", "contact": "ZrRu2", "contact_structure": "relaxed from COD 1539261", "contact_space_group": "P6_3/mmc", "spin": "none, so any magnetic order is left out", "terminating_element": null, "segregated_element": null, "method": "Periodic cells of alternating semiconductor and contact, each with two interfaces and its own orientation of the contact, which takes the strain. The learned potential PET-MAD chose each cell's endings and arrangement. Our DFT code then relaxed all but the semiconductor's middle in r²SCAN (PAW, 480 eV). A barrier joins r²SCAN's Fermi level to the bulk's HSE06 band edges through the electrostatic potential in that middle, with spin–orbit coupling in the valence edge. It is the named face's, and the interface energy is the mean of that face's and the opposite one's. The interface energy is against the bulk semiconductor and the strained contact, whose strain energy is the learned potential's, at the chemical potentials given, which are in the middle of any range that is left free, and against the pure element for any added atoms. That with no reservoir has each cell at the potentials that favour it least, of those that the two crystals allow. A relaxation has settled once its forces are under 0.12 eV/Å and the next step promises under 0.03 eV, or once they are under 0.35 eV/Å and two steps have gained under 0.03 eV.", "check_against_measurements": {"summary": "This method failed its comparison with measurements on such contacts. Against 47 published barriers of cleanly laid contacts on III–V crystals, nearly all pure metals and two on an antimony-covered face, it was 0.30 eV off (root mean square), and 0.19 eV too low on average. The difference between two contacts on one crystal was 0.22 eV off, which is worse than the 0.17 eV of predicting none, though the difference between two semiconductors under one metal did beat that. These compounds, the ordered alloys and interface energies are unchecked. So these values are this method's, and aren't known to be a real contact's.", "properties": {}}, "notes": ["on this polar face the barrier is rough, as the potential's slope in the semiconductor's middle is followed in a straight line to the face", "every interface is clean and at 0 K; the search lets the outer 3 to 4 Å of each crystal mix, which for a reactive metal can take up most or all of the contact, as that may be only 11 Å thick", "the search is short and can miss the lowest arrangement, and the barriers have no image lowering or band bending", "the k-mesh is shifted to leave out the zone's centre, so states at a band's very edge aren't sampled; a negative barrier means that the Fermi level lies in the band, and its size is rough", "VASP supplied the band edges' small steps from the k-mesh to the true extrema, and the spin–orbit shift", "the search could add or remove outer atoms, so the element that meets the contact needn't be the one that usually ends this face", "the comparison with measurements above has no II–VI crystal; in a separate one, electron barriers on ZnS, ZnTe and CdTe were nearly 0.4 eV too low"], "caution": "Some of these results are doubtful; see the notes after them.", "electron_barrier_eV": -0.35, "hole_barrier_eV": 2.51, "hse06_band_gap_eV": 2.16, "interface_energy_J_per_m2": -0.38, "interface_energy_with_no_reservoir_J_per_m2": 0.74, "values_are": "means over the cells", "cells_without_a_result": 0, "barrier_standard_error_eV": 0.14, "barrier_standard_error_is": "from the 0.14 eV by which such a contact's cells usually scatter", "chemical_potentials_against_the_elements_eV": {"Cd": -0.81, "S": -0.81, "Zr": -0.61, "Ru": -0.3}, "cells": [{"contact_face": "(0001)", "contact_strains_percent": [-6.3, -6.3], "area_angstrom2": 60.2, "formula": "Cd28Ru39S35Zr24", "electron_barrier_eV": -0.35, "hole_barrier_eV": 2.51, "interface_energy_J_per_m2": -0.38, "rough_electron_barrier_at_the_opposite_face_eV": 0.3, "depth_of_the_deepest_atom_whose_bonding_differs_from_the_bulks_angstrom": 4.0, "k_mesh": [4, 4, 1], "largest_force_eV_per_angstrom": 0.029, "relaxation_settled": true, "thickest_mixed_layer_angstrom": 0.5, "contact_atoms": 63, "contact_atoms_over_3.6_angstrom_from_the_semiconductors": 43, "structure_from_the_learned_potential": {"lattice_angstrom": [[8.341, 0.0, 0.0], [-4.17, 7.223, 0.0], [0.038, -1.919, 43.273]], "species": ["Ru", "Ru", "Ru", "Ru", "Ru", "Ru", "Ru", "Ru", "Ru", "Zr", "Zr", "Zr", "Ru", "Ru", "Ru", "Zr", "Zr", "Zr", "S", "S", "S", "S", "S", "S", "Cd", "Cd", "Cd", "Cd", "S", "S", "S", "S", "Cd", "Cd", "Cd", "Cd", "S", "S", "S", "S", "Cd", "Cd", "Cd", "Cd", "S", "S", "S", "S", "Cd", "Cd", "Cd", "Cd", "S", "S", "S", "S", "Cd", "Cd", "Cd", "Cd", "S", "S", "S", "S", "Cd", "Cd", "Cd", "Cd", "S", "S", "S", "Cd", "S", "Cd", "Cd", "Cd", "S", "Zr", "S", "S", "S", "S", "Zr", "Zr", "Ru", "Ru", "Ru", "Ru", "Zr", "Zr", "Zr", "Ru", "Ru", "Ru", "Ru", "Ru", "Ru", "Ru", "Ru", "Zr", "Zr", "Zr", "Ru", "Ru", "Ru", "Zr", "Zr", "Zr", "Ru", "Ru", "Ru", "Ru", "Ru", "Ru", "Ru", "Ru", "Ru", "Zr", "Zr", "Zr", "Ru", "Ru", "Ru", "Zr", "Zr", "Zr"], "cartesian_positions_angstrom": [[1.558, 5.656, -18.748], [5.651, 0.77, -18.675], [-0.761, 4.589, -18.59], [5.52, 3.237, -18.484], [3.376, 1.825, -18.489], [-3.051, 5.693, -18.467], [1.375, 3.215, -18.474], [1.069, 0.829, -18.339], [3.026, 6.888, -17.002], [-0.631, 6.737, -16.957], [-0.858, 2.322, -16.719], [3.722, 4.367, -16.728], [0.848, 4.588, -16.318], [4.802, 1.76, -16.21], [-3.035, 7.032, -15.817], [2.056, 2.187, -15.578], [2.014, 6.701, -14.603], [-1.438, 4.892, -14.436], [3.551, 0.392, -14.455], [4.342, 5.364, -14.42], [6.359, 2.353, -14.388], [1.058, 4.24, -13.973], [2.339, 6.72, -12.006], [-1.567, 5.611, -11.952], [2.63, 4.061, -11.579], [5.333, 3.276, -11.411], [4.235, 0.534, -11.318], [-3.667, 6.647, -11.143], [2.023, 3.674, -9.045], [6.214, 3.514, -8.932], [4.138, 0.061, -8.817], [-4.072, 7.208, -8.756], [2.073, 6.052, -8.065], [0.004, 2.446, -8.055], [-2.0, 5.882, -8.022], [4.065, 2.485, -8.014], [2.085, 6.019, -5.5], [4.17, 2.408, -5.5], [-2.085, 6.019, -5.5], [0.0, 2.408, -5.5], [0.0, 0.0, -4.666], [-2.085, 3.612, -4.666], [4.17, 0.0, -4.666], [2.085, 3.612, -4.666], [0.0, 0.0, -2.112], [-2.085, 3.612, -2.112], [4.17, 0.0, -2.112], [2.085, 3.612, -2.112], [2.085, 6.019, -1.277], [4.17, 2.408, -1.277], [-2.085, 6.019, -1.277], [0.0, 2.408, -1.277], [2.085, 6.019, 1.277], [4.17, 2.408, 1.277], [-2.085, 6.019, 1.277], [0.0, 2.408, 1.277], [0.0, 0.0, 2.112], [-2.085, 3.612, 2.112], [4.17, 0.0, 2.112], [2.085, 3.612, 2.112], [0.0, 0.0, 4.666], [-2.085, 3.612, 4.666], [4.17, 0.0, 4.666], [2.085, 3.612, 4.666], [2.085, 6.019, 5.5], [4.17, 2.408, 5.5], [-2.085, 6.019, 5.5], [0.0, 2.408, 5.5], [0.021, 2.5, 8.024], [-2.099, 5.861, 8.079], [4.187, 2.445, 8.035], [-0.066, 7.215, 8.483], [2.178, 5.976, 8.322], [0.168, 0.126, 8.691], [-2.066, 3.45, 9.291], [2.143, 3.381, 9.136], [4.292, 0.633, 11.111], [2.044, 6.194, 11.144], [0.72, 3.938, 11.294], [8.021, 0.799, 11.363], [-2.02, 5.056, 11.662], [3.672, 3.722, 11.776], [5.971, 2.419, 12.169], [-2.083, 7.331, 12.693], [0.525, 2.312, 13.037], [1.995, 4.73, 13.181], [4.787, 4.958, 13.407], [0.622, 7.323, 13.372], [-0.679, 4.786, 13.867], [3.326, 7.262, 13.963], [3.43, 2.521, 14.075], [1.396, 1.504, 15.537], [-0.647, 2.634, 15.52], [5.541, 3.713, 15.598], [1.247, 5.883, 15.6], [-0.798, 7.296, 15.617], [5.638, 1.23, 15.655], [-3.002, 6.249, 15.658], [3.256, 4.739, 15.717], [-0.778, 4.912, 17.169], [3.422, 7.369, 17.198], [3.442, 2.482, 17.244], [0.651, 7.31, 17.893], [0.66, 2.568, 17.829], [4.82, 4.912, 17.917], [-2.137, 7.295, 18.533], [6.192, 2.539, 18.558], [2.024, 4.934, 18.554], [-2.14, 4.924, 20.277], [2.049, 7.337, 20.203], [2.055, 2.515, 20.129], [-0.078, 6.108, 20.194], [-0.058, 1.306, 20.032], [4.105, 3.699, 20.227], [-0.065, 3.74, 20.194], [4.093, 6.151, 20.171], [4.105, 1.324, 20.145], [-2.161, 7.36, 21.795], [6.226, 2.488, 21.82], [2.029, 4.919, 21.811], [0.626, 7.342, 22.459], [0.642, 2.468, 22.412], [4.758, 4.948, 22.516], [-0.822, 4.933, 23.143], [3.453, 7.343, 23.228], [3.482, 2.463, 23.183]]}, "structure_relaxed_in_r2scan": {"lattice_angstrom": [[8.341, 0.0, 0.0], [-4.17, 7.223, 0.0], [0.162, -1.8, 43.18]], "species": ["Ru", "Ru", "Ru", "Ru", "Ru", "Ru", "Ru", "Ru", "Ru", "Zr", "Zr", "Zr", "Ru", "Ru", "Ru", "Zr", "Zr", "Zr", "S", "S", "S", "S", "S", "S", "Cd", "Cd", "Cd", "Cd", "S", "S", "S", "S", "Cd", "Cd", "Cd", "Cd", "S", "S", "S", "S", "Cd", "Cd", "Cd", "Cd", "S", "S", "S", "S", "Cd", "Cd", "Cd", "Cd", "S", "S", "S", "S", "Cd", "Cd", "Cd", "Cd", "S", "S", "S", "S", "Cd", "Cd", "Cd", "Cd", "S", "S", "S", "Cd", "S", "Cd", "Cd", "Cd", "S", "Zr", "S", "S", "S", "S", "Zr", "Zr", "Ru", "Ru", "Ru", "Ru", "Zr", "Zr", "Zr", "Ru", "Ru", "Ru", "Ru", "Ru", "Ru", "Ru", "Ru", "Zr", "Zr", "Zr", "Ru", "Ru", "Ru", "Zr", "Zr", "Zr", "Ru", "Ru", "Ru", "Ru", "Ru", "Ru", "Ru", "Ru", "Ru", "Zr", "Zr", "Zr", "Ru", "Ru", "Ru", "Zr", "Zr", "Zr"], "cartesian_positions_angstrom": [[1.401, 5.595, -18.615], [5.487, 0.679, -18.6], [-0.888, 4.53, -18.471], [5.429, 3.154, -18.364], [3.246, 1.759, -18.369], [-3.153, 5.594, -18.428], [1.287, 3.138, -18.395], [0.963, 0.775, -18.278], [3.009, 6.868, -17.132], [-0.775, 6.663, -16.83], [-0.923, 2.255, -16.601], [3.661, 4.296, -16.611], [0.8, 4.45, -16.199], [4.676, 1.698, -16.123], [-3.186, 6.966, -15.766], [2.013, 2.019, -15.332], [2.045, 6.657, -14.662], [-1.388, 4.887, -14.294], [3.696, 0.307, -14.254], [4.378, 5.272, -14.314], [6.275, 2.344, -14.344], [1.065, 4.094, -13.854], [2.414, 6.829, -12.024], [-1.507, 5.586, -11.802], [2.646, 4.192, -11.634], [5.329, 3.291, -11.445], [4.263, 0.518, -11.356], [-3.604, 6.734, -11.182], [2.046, 3.728, -9.062], [6.226, 3.533, -8.91], [4.166, 0.104, -8.808], [-4.038, 7.239, -8.757], [2.102, 6.097, -8.082], [0.029, 2.482, -8.078], [-1.971, 5.911, -8.041], [4.068, 2.525, -8.028], [2.085, 6.019, -5.5], [4.17, 2.408, -5.5], [-2.085, 6.019, -5.5], [0.0, 2.408, -5.5], [0.0, 0.0, -4.666], [-2.085, 3.612, -4.666], [4.17, 0.0, -4.666], [2.085, 3.612, -4.666], [0.0, 0.0, -2.112], [-2.085, 3.612, -2.112], [4.17, 0.0, -2.112], [2.085, 3.612, -2.112], [2.085, 6.019, -1.277], [4.17, 2.408, -1.277], [-2.085, 6.019, -1.277], [0.0, 2.408, -1.277], [2.085, 6.019, 1.277], [4.17, 2.408, 1.277], [-2.085, 6.019, 1.277], [0.0, 2.408, 1.277], [0.0, 0.0, 2.112], [-2.085, 3.612, 2.112], [4.17, 0.0, 2.112], [2.085, 3.612, 2.112], [0.0, 0.0, 4.666], [-2.085, 3.612, 4.666], [4.17, 0.0, 4.666], [2.085, 3.612, 4.666], [2.085, 6.019, 5.5], [4.17, 2.408, 5.5], [-2.085, 6.019, 5.5], [0.0, 2.408, 5.5], [0.101, 2.415, 7.999], [-2.039, 5.825, 8.046], [4.181, 2.411, 8.007], [-0.016, 7.191, 8.532], [2.209, 5.937, 8.292], [0.214, 0.046, 8.747], [-2.006, 3.39, 9.218], [2.134, 3.4, 9.172], [4.335, 0.571, 11.112], [2.096, 6.093, 11.203], [0.505, 4.014, 11.43], [8.017, 0.781, 11.368], [-2.191, 5.108, 11.682], [3.552, 3.705, 11.712], [5.936, 2.451, 12.027], [-2.126, 7.402, 12.627], [0.51, 2.308, 13.096], [1.927, 4.675, 13.268], [4.644, 5.039, 13.433], [0.567, 7.339, 13.384], [-0.727, 4.866, 13.775], [3.269, 7.33, 13.986], [3.459, 2.516, 14.069], [1.364, 1.542, 15.539], [-0.69, 2.711, 15.5], [5.501, 3.74, 15.565], [1.217, 5.926, 15.58], [-0.868, 7.34, 15.616], [5.613, 1.268, 15.672], [-3.064, 6.271, 15.631], [3.17, 4.705, 15.792], [-0.836, 4.971, 17.049], [3.415, 7.423, 17.164], [3.422, 2.48, 17.203], [0.631, 7.314, 17.92], [0.627, 2.562, 17.858], [4.795, 4.946, 17.952], [-2.162, 7.317, 18.586], [6.169, 2.59, 18.553], [1.984, 4.955, 18.546], [-2.151, 4.968, 20.339], [2.036, 7.365, 20.187], [2.044, 2.538, 20.115], [-0.105, 6.145, 20.221], [-0.085, 1.34, 20.112], [4.08, 3.735, 20.251], [-0.104, 3.791, 20.106], [4.061, 6.194, 20.18], [4.092, 1.379, 20.157], [-2.175, 7.406, 21.815], [6.21, 2.526, 21.801], [2.0, 4.941, 21.78], [0.618, 7.386, 22.45], [0.627, 2.541, 22.412], [4.726, 5.009, 22.516], [-0.846, 4.979, 23.176], [3.436, 7.399, 23.297], [3.479, 2.499, 23.258]]}}], "notes_on_the_results": {"notes": ["in cell 1 the two interfaces together are rich in the semiconductor's anions, as the search could choose among a face's endings and add atoms; a real contact with fewer to draw on could have another barrier", "at electron barriers under 0.18 eV the Fermi level is inside r²SCAN's own conduction band, whose electrons may hold the barrier up", "a negative interface energy may mean that the two crystals gain by reacting, or may come from where a free chemical potential was put in its range. The barrier is that of the arrangements found, and another search could give a different one", "the search could add or remove atoms at the chemical potentials given, as if from a reservoir, and the interface energy includes what that gained; had the two crystals been their only source, with pure elements left over, the same cells would give 0.74 J/m², or less if those elements reacted in turn", "the calculated gap is 0.2 to 0.4 eV narrower than the measured one"]}, "run_times": ["structure search with the learned potential PET-MAD (126 atoms): 842 s on 16 vCPUs (AMD EPYC).", "r²SCAN relaxation in our DFT code (126 atoms): 540 s on 16 vCPUs (AMD EPYC).", "r²SCAN single point in our DFT code (126 atoms): 1,318 s on 16 vCPUs (AMD EPYC)."]}